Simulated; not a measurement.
{"formula": "CoBe", "space_group": "Pm-3m", "property": "magnetocrystalline anisotropy and orbital moments", "method": {"name": "r²SCAN with spin–orbit coupling, by second variation with a local stand-in for r²SCAN's exchange–correlation kernel in the spins' response", "program": "dft", "known_error": "We haven't tested its orbital moments against measurements."}, "notes": ["Orbital moments are means over a site's atoms, within atomic spheres, in second variation, and positive where parallel to the atom's spin.", "The finest k-mesh has 2,000 points, with 25 empty bands and a smearing of 0.1 eV.", "The remaining notes are on the crystal's structure and ground state.", "r²SCAN puts the magnetic metals Cr, Fe and Co too low in energy beside many of their compounds, so one that has been made can seem unstable, most of all where that element is among its competing phases.", "r²SCAN can give a metal moments that are too large, or that the real one lacks, and can choose the wrong order."], "caution": "The crystal's structure or ground state is in some doubt; see the notes after the results.", "structure": {"cell": {"a": 2.573}, "sites": [["Co", "1a", 0, 0, 0], ["Be", "1b", 0.5, 0.5, 0.5]], "relaxed_in": "r²SCAN", "starting_structure": "a measured one from the Crystallography Open Database"}, "values": {"anisotropy_constant_MJ_per_m3": null, "spin_magnetisation_T": 0.33, "orbital_moments_μB": {"spins along a": {"Co": 0.038}}}, "ground_state": {"method": "r²SCAN", "program": "dft", "energy_above_hull_meV_per_atom": 4, "magnetic_order": "ferromagnetic", "kind_of_order_is_decided_in_this_method": false}, "notes_on_the_results": {"notes": ["Spin–orbit coupling is added to the collinear state by second variation. In r²SCAN the spin moments within atomic spheres are Co 0.54, Be −0.03 μB.", "The crystal and its order are cubic, so to second order in the coupling no direction is favoured. The fourth-order constant that is left isn't calculated. In a metal it is usually some hundredths of a MJ/m³, but can be much more where an atom has a large orbital moment.", "The remaining notes are on the crystal's structure and ground state.", "The magnetic order is undecided, since the lowest states are too close to rank with confidence."]}, "run_times": {"this_property": ["r²SCAN single point with force-theorem magnetic anisotropy (2 atoms, 2,000 k-points, spin-polarised): 7 s on 4 vCPUs (AMD EPYC)."]}}